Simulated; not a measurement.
{"formula": "ScCrAsO6", "space_group": "P4_2nm", "property": "magnetic ground state among collinear orders", "method": {"name": "r²SCAN+U (U = 1 eV on Cr)", "program": "dft", "known_error": "On oxides and halides with a U in our tests, it told rightly whether a magnet has a net moment or is an antiferromagnet in 158 of 184, missed measured ordered moments by 0.3 μB on average, and gave an order to 10 of 11 that really have none. Its competing phases and elements may have used one too. Put on one zero, their energies agreed within 0.13 meV per atom in nine of ten, but about one magnetic run in fifty ended in another state."}, "notes": ["The moments are spins alone, and a site's is that within a sphere whose radius is about 0.4 of its atom's shortest bond.", "A label such as O2 counts that element's sites, in the structure's order."], "caution": "Some of these results are doubtful; see the notes after them.", "values": {"magnetic_order": "ferromagnetic", "kind_of_order_is_decided_in_this_method": true, "net_moment_μB_per_formula_unit": 2.0, "magnetisation_T": 0.26, "site_moments_μB": {"Cr": 1.8, "O2": -0.06}, "list_of_orders": [{"order": "parallel spins", "energy_meV_per_magnetic_atom": 0}, {"order": "spins opposed in all of the Cr–Cr pairs at 4.52 Å and half at 5.48 Å", "energy_meV_per_magnetic_atom": 3.8}, {"order": "spins opposed in half of the Cr–Cr pairs at 4.52 Å and half at 5.48 Å", "energy_meV_per_magnetic_atom": 4.4}, {"order": "spins opposed in none of the Cr–Cr pairs at 4.52 Å and half at 5.48 Å", "energy_meV_per_magnetic_atom": 4.9}]}, "structure": {"cell": {"a": 4.52, "c": 8.909}, "sites": [["Sc", "2a", 0, 0, 0], ["Cr", "2a", 0, 0, 0.3289], ["As", "2a", 0, 0, 0.6628], ["O", "4c", 0.1802, 0.1802, 0.5027], ["O", "4c", 0.2007, 0.2007, 0.8146], ["O", "4c", 0.2135, 0.2135, 0.1725]], "relaxed_in": "r²SCAN+U (U = 1 eV on Cr)", "starting_structure": "a calculated one from the Alexandria database"}, "ground_state": {"method": "r²SCAN+U", "program": "dft", "energy_above_hull_meV_per_atom": 135}, "notes_on_the_results": {"notes": ["By their coarse meshes of k-points, the list's energies can be several meV off.", "This is the lowest state found from 13 collinear starts. The list's distances and energies, per Cr, are from rougher runs with fewer k-points, on the structure relaxed from parallel spins. With the two compared states relaxed and with the full k-points, the best other state of short period lies 3.9 meV per Cr higher. An order that turns over less often, as with two layers up and two down, or unevenly, as with one spin in four, lies closer to parallel spins, at +3.7 meV per Cr with the full k-points, but isn't counted as the best other state. The list leaves out further states, from +10.0 up.", "The electrons with a U may settle in several states, and this is the lowest that a search found in this cell.", "In our tests on oxides of tetravalent or pentavalent Cr, so narrow a gap in r²SCAN with a U was typically a quarter of HSE06's. So it may be several times too narrow, though the only one that we could set against measurement was too wide."]}}